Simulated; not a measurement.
{"formula": "TlHgV2Br8", "space_group": "P1", "property": "effective masses", "method": {"name": "r²SCAN+U+rVV10 without spin–orbit coupling or phonons, as the bare bands' conductivity masses, averaged over each edge's carriers at 300 K", "program": "The DFT code and BoltzTraP2 26.3.1", "known_error": "We have no test on magnets, whose masses depend strongly on the functional and the U."}, "notes": ["A carrier's mass is the harmonic mean over directions.", "The distance to the next band is the least at one k-point, among the states within 0.1 eV of the edge.", "A density-of-states mass is that of one band with both spins which would hold as many carriers.", "Spin–orbit coupling on its heavy atoms can change the masses markedly.", "The moments are held in their order, which a real crystal may have lost at 300 K. Another order, even of nearly the same energy, can halve or double a heavy mass.", "These masses can depend strongly on the U, and with the same U two codes differed by a quarter in one of our tests. Real carriers in such a crystal may hop as small polarons, which are left out.", "Coordinates of k are in the reciprocal axes of the conventional cell.", "The remaining notes are on the crystal's structure and ground state.", "In our tests on five chlorides and bromides, the gap in r²SCAN with a U was up to 1.5 eV too narrow.", "r²SCAN+U+rVV10 can choose the wrong magnetic order, or give one to a crystal that really has none.", "With a U, an order of the d orbitals can distort a crystal far more than it really does."], "caution": "Some of these results are doubtful; see the notes after them.", "values": {"electron_mass_mₑ": 2.2, "electron_masses_by_direction_mₑ": {"at 16° from [01−1]": 1.0, "at 11° from [1−1−1]": 3.8, "at 8° from a": 7.5}, "electron_density_of_states_mass_mₑ": 2.0, "effective_density_of_conduction_states_at_300_K_per_cm3": 6.9e+19, "conduction_bottom_at": "zone-boundary point k = (0, 0, 0.5)", "distance_to_the_next_conduction_band_of_its_spin_eV": 0.87, "distance_to_the_conduction_bottom_of_the_other_spin_eV": 1.88, "hole_mass_mₑ": 1.9, "hole_masses_by_direction_mₑ": {"at 16° from [01−1]": 0.9, "at 6° from [011]": 2.5, "at 4° from the normal to the bc plane": 19}, "hole_density_of_states_mass_mₑ": 2.0, "effective_density_of_valence_states_at_300_K_per_cm3": 7e+19, "valence_top_at": "zone-boundary point k = (0.5, 0.5, 0.5)", "distance_to_the_next_valence_band_of_its_spin_eV": 1.49, "distance_to_the_valence_top_of_the_other_spin_eV": 0.55}, "structure": {"cell": {"a": 6.681, "b": 6.882, "c": 9.838, "alpha": 83.72, "beta": 73.25, "gamma": 65.37}, "sites": [["Tl", "1a", 0, 0, 0], ["Hg", "1a", 0.558, 0.4971, 0.5041], ["V", "1a", 0.428, 0.0822, 0.3365], ["V", "1a", 0.8702, 0.5954, 0.801], ["Br", "1a", 0.0359, 0.745, 0.5949], ["Br", "1a", 0.0797, 0.1074, 0.3048], ["Br", "1a", 0.1309, 0.443, 0.9425], ["Br", "1a", 0.4, 0.1216, 0.579], ["Br", "1a", 0.5134, 0.3654, 0.207], ["Br", "1a", 0.556, 0.8852, 0.9372], ["Br", "1a", 0.7488, 0.3327, 0.7581], ["Br", "1a", 0.7573, 0.7551, 0.2728]], "relaxed_in": "r²SCAN+U+rVV10 (U = 1 eV on V)", "starting_structure": "a calculated one from the Alexandria database"}, "ground_state": {"method": "r²SCAN+U+rVV10", "program": "dft", "energy_above_hull_meV_per_atom": 181, "magnetic_order": "ferromagnetic", "kind_of_order_is_decided_in_this_method": false}, "notes_on_the_results": {"notes": ["The gap of these bands, 0.30 eV, is well under HSE06's, 0.76, but HSE06 can overstate the gaps of such compounds, so either may be the nearer.", "The real crystal may be a metal, without these band edges.", "The remaining notes are on the crystal's structure and ground state.", "The crystal's relaxation moved far from the starting structure.", "The crystal's relaxation began in space group R-3 with 12 atoms in the primitive cell, and didn't keep that symmetry.", "The crystal's strongest bonds, judged by their lengths, formed layers before its relaxation, and now form a three-dimensional network.", "The magnetic order is undecided, since the lowest states are too close to rank with confidence.", "The gap depends on the order: in r²SCAN+U+rVV10 and on the same k-points, another state, with opposed spins and no net moment, has a gap that is 0.12 eV wider."]}, "run_times": {"this_property": ["r²SCAN+U+rVV10 single point with band energies, 5 runs (12 atoms, 120 k-points, spin-polarised): from 33 s (bands at 74 k-points) to 1.9 min (bands at 320 k-points) on 16 vCPUs, summing to 7.0 min.", "BoltzTraP2, band interpolation and Boltzmann transport (12 atoms, 2 bands, 601 irreducible k-points): 5 s on 4 vCPUs (AMD EPYC).", "Together these used 1.9 vCPU-hours."]}}